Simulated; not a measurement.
{"property": "binding of a point defect to a dislocation", "host": "Si", "host_structure": "diamond-cubic", "dislocation": "30° Shockley partial", "burgers_vector": "1/6⟨112⟩, 2.22 Å long", "line": "⟨110⟩", "glide_plane": "{111}", "form": "glide set, with its core atoms paired along the line", "defect": "interstitial C", "series": ["Interstitials at the 30° Shockley partial in Si, by defect", "Interstitial C at the dislocations of Si, by dislocation", "Interstitial C at the 30° Shockley partial in diamond-cubic elements, by host"], "definition": "The defect's energy in the perfect crystal less that at its best place found at the core, each over the same cell without it, so that a positive value means attraction. The defect is defined by the atoms added and removed, and may take any shape. The main value has the Fermi level at the middle of each method's own gap, and on each side the charge that HSE06 makes stable there, among those found. The cores' own bands keep their filling.", "cell": "A periodic cell of 576 atoms, 15.4 Å long along the line, has two straight dislocations of opposite sign, joined by a ribbon of intrinsic stacking fault. Each lies 18 Å from the nearest other, and the cell was strained to cancel its mean stress, except along the line. One dislocation takes the defect.", "method": "Plane-wave PAW DFT in our DFT code, at 0 K, with no vibrations or spin–orbit coupling. Every run has a cutoff of 330 eV (the middle of its fade, and below the program's default for many elements) and Gaussian smearing of 0.01 eV. r²SCAN relaxed the structures, at its own lattice. The values in HSE06 and a dielectric-dependent r²SCAN hybrid (8.5% exact exchange, which is 1/ε∞ in r²SCAN) are single points on those. Each supercell's energy follows our DFT code's search for lower electronic states, magnetic ones included. The reference is a perfect supercell of 576 atoms with the same length along the line. Forces are under 0.02 eV/Å, at the k-point (¼, ¼, ¼). Charged cells have Kumagai and Oba's correction, with r²SCAN's static permittivity (a mean of 11.7), and the two cells are aligned by the potential at the atoms farthest from the cores. A charge counts only where our own test finds its carriers bound to the defect, and not spread through the cell or along a core. A carrier that only a hybrid's own relaxation would trap is missed.", "search": "At the core the learned potential PET-MAD made 96 relaxations, from unlike hollows and other places and from random leaps. At each charge of the main search another learned potential relaxed 76 starts. In 32 more in all, the interstitial had changed places with a near atom. DFT relaxed 6 structures: the lowest of those, and at other charges its own lowest. The perfect crystal was searched likewise, with 6 in DFT.", "known_errors": "This kind of calculation missed its small check against measurements. In Si, r²SCAN binds neutral O 44% and neutral B 90% more strongly than measured, and neutral Au 53% more weakly, though measurements average over sites. A weaker check of sites, mostly against images of nitride alloys, passed with 9 of 10: in eight cases in GaN, AlN and diamond (four from one experiment) r²SCAN puts the solute on the observed side of the core, as its size alone would, and in GaN it picks the dislocation that gathers more Al, but not the one that gathers more Mg. Binding energies in other hosts, and the charge levels, are unchecked. In 15 repeats, a cell with 1.8 times the atoms changed r²SCAN's binding by 0.025 eV (3%) on average, and by up to 0.08 eV (20%) for a charged dopant in GaAs. In 5, a longer line changed it by 0.016 eV (1%) on average. In 29 random cases, two searches from different seeds, one twice as wide and neither with exchanges of atoms, gave main values within 0.05 eV in 25. For a vacancy and an interstitial in SiC they differed by 0.6 and 0.7 eV (19 and 66%). In 6 cases the energy at some charge differed by over 0.1 eV, so the other charges and the levels are less sure. On 67 bindings in 14 semiconductors, r²SCAN in VASP differed by 0.024 eV (2%) on average, and at most by 0.18 eV (43%), for Cu in InP. That leaves out five in which VASP ended in another spin state, and those in which it gave no value. In 58 tests of r²SCAN, PBEsol and RPBE on small cells, these settings gave forces within 0.5% of those at 600 eV with the default cores.", "charge": {"at_the_core": 0, "in_the_perfect_crystal": 0}, "binding_energy_eV": {"r²SCAN": 1.55, "HSE06": 1.58, "dielectric-dependent r²SCAN hybrid": 1.6}, "agreement": "All find attraction. They span 0.05 eV, or 3% of their mean size.", "by_charge": {"+1": {"r²SCAN at the core": "not calculated", "r²SCAN in the perfect crystal": "3 Si at 1.76–1.85 Å, 1.0 μB"}, "0": {"r²SCAN at the core": "3 Si at 1.73–1.83 Å, 0.0 μB", "r²SCAN in the perfect crystal": "3 Si at 1.73–1.81 Å, 0.0 μB", "binding_eV": {"r²SCAN": 1.55, "HSE06": 1.58}}, "−1": {"r²SCAN at the core": "leaves electrons in a band", "r²SCAN in the perfect crystal": "3 Si at 1.76–1.80 Å, 1.0 μB"}, "−2": {"r²SCAN at the core": "not calculated", "r²SCAN in the perfect crystal": "leaves electrons in a band"}}, "charge_levels": {"about": "Transitions between the charges that count, in eV above the perfect crystal's valence edge, so with no shallow, hydrogen-like ones. HSE06 has only the charges that r²SCAN makes stable, or nearly so, in or near its gap, at the core or in the crystal. The core's are given only within the window in which the clean core stays neutral, as judged by the clean array's bands and by opening a bond to trap two carriers.", "r²SCAN": {"crystal's_gap": 0.77, "in_the_perfect_crystal": {"+1/0": 0.12, "0/−1": 0.69}, "window": [0.14, 0.73], "at_the_core": "none found", "binding_eV_with_the_Fermi_level_at_the_window's_ends": [1.55, 1.51]}, "HSE06": {"crystal's_gap": 1.15, "in_the_perfect_crystal": {"+1/0": 0.32, "0/−1": 1.02}, "window": [0.16, 1.11], "at_the_core": "none found", "binding_eV_with_the_Fermi_level_at_the_window's_ends": [1.42, 1.49]}}, "by_place": {"about": "r²SCAN's binding at each unlike place that it relaxed, with the charge 0 there and in the perfect crystal.", "columns": ["x from the core's middle (Å)", "y", "the clean site's volume (% over the crystal's)", "nearest atoms", "binding (eV)"], "rows": [[1.7, 0.3, 2.2, "3 Si at 1.73–1.83 Å", 1.55], [-1.6, 0.3, 1.8, "3 Si at 1.73–1.83 Å", 1.5], [2.1, -0.6, 3.0, "3 Si at 1.73–1.83 Å", 1.33], [2.1, -2.0, 2.6, "3 Si at 1.74–1.82 Å", 1.25], [-0.4, 0.3, 2.5, "3 Si at 1.75–1.84 Å", 1.16]]}, "structures_in_r²SCAN": {"about": "Of the main states. Atoms are given in Å from the guest, with z along the line, and at the core y normal to {111}. The crystal's nearest neighbours are 2.36 Å apart. An interstitial's clean site is the six nearest atoms of the clean cell. A Löwdin charge depends on its basis, and suits only a comparison of the two places.", "clean_core": {"period_ang": 7.7, "in_7.70_ang_of_line": {"rings_of_3_4_5_or_7_atoms": {"5": 3}, "atoms_without_their_four_usual_neighbours": {}}, "shortest_and_longest_bonds_ang": {"Si–Si": [2.31, 2.46]}, "least_and_greatest_bond_angle_deg": [90, 126]}, "at_the_core": {"ang_from_the_core's_middle": 1.7, "side": "level with its middle", "clean_site's_Voronoi_volume_percent_over_the_crystal's": 2.2, "electron's_potential_energy_at_the_clean_site_over_the_far_atoms'_eV": -0.03, "nearest_atoms": "3 Si at 1.73–1.83 Å", "host_atoms_that_moved_over_0.3_bonds": 0, "Lowdin_charge_e": -0.94, "moment_added_to_the_cell_muB": 0.0, "atoms": ["C 0.00 0.00 0.00", "Si 0.41 -0.83 -1.46", "Si -1.67 0.56 0.45", "Si 1.40 0.50 1.07", "Si 0.37 -0.45 2.96", "Si -1.69 2.76 -0.40", "Si -1.70 0.58 2.83", "Si -0.06 -3.06 -1.56", "Si 1.64 0.28 -3.02", "Si 1.64 2.81 1.26", "Si 0.53 3.47 -0.67", "Si 3.53 -0.46 0.80", "Si -3.65 -0.49 -0.16", "Si 0.04 -2.77 2.44", "Si 1.11 -3.60 0.48", "Si 1.60 2.64 -2.65"]}, "in_the_perfect_crystal": {"nearest_atoms": "3 Si at 1.73–1.81 Å", "host_atoms_that_moved_over_0.3_bonds": 0, "Lowdin_charge_e": -1.02, "moment_added_to_the_cell_muB": 0.0, "relaxation_volume_from_the_cell's_pressure_ang3": 7.9, "atoms": ["C 0.00 0.00 0.00", "Si -1.41 1.01 0.01", "Si 1.43 1.12 0.01", "Si -0.58 -1.72 0.00", "Si 0.29 -2.60 -1.97", "Si 2.55 0.59 -1.97", "Si 0.29 -2.59 1.98", "Si 2.54 0.60 1.98", "Si -2.20 1.56 -2.07", "Si -2.20 1.56 2.09", "Si 2.50 -1.76 -1.95", "Si 2.50 -1.76 1.96", "Si 1.24 3.57 0.01", "Si -2.95 -2.36 0.01", "Si -0.89 0.63 -3.81", "Si -0.89 0.63 3.83"]}}, "run_times": ["r²SCAN relaxation of the host alone in the dipole's cell, with a search for lower electronic states, in our DFT code (576 atoms): 293 s on 32 vCPUs (AMD EPYC).", "a search of a defect's sites and shapes, with the learned potential PET-MAD, 2 runs (576 atoms): 301 to 457 s each on 16 vCPUs (AMD EPYC).", "r²SCAN relaxation of the defect in the dipole's cell, with a search for lower electronic states, in our DFT code, 5 runs (577 atoms): 380 to 732 s each on 32 vCPUs (AMD EPYC, Intel Xeon).", "relaxations with a learned potential, and not DFT, 13 runs (577 atoms): 6 to 21 s each on one shared H100.", "r²SCAN relaxation of the defect in the dipole's cell, with a search for lower electronic states, in our DFT code (577 atoms): 91 s on one H100.", "HSE06 single point of the defect in the dipole's cell, with a search for lower electronic states, in our DFT code (577 atoms): 80 s on one H200.", "HSE06 single point of the host alone in the dipole's cell, with a search for lower electronic states, in our DFT code (576 atoms): 46 s on one H100.", "r²SCAN relaxation of carriers that the clean core traps, in the dipole's cell, with a search for lower electronic states, in our DFT code, 2 runs (576 atoms): 335 to 360 s each on 32 vCPUs (AMD EPYC).", "dielectric-dependent r²SCAN hybrid single point of the defect in the dipole's cell, with a search for lower electronic states, in our DFT code (577 atoms): 84 s on one H200.", "dielectric-dependent r²SCAN hybrid single point of the host alone in the dipole's cell, with a search for lower electronic states, in our DFT code (576 atoms): 57 s on one H200.", "r²SCAN relaxation of the host alone in the perfect supercell, with a search for lower electronic states, in our DFT code (576 atoms): 321 s on 32 vCPUs (AMD EPYC).", "r²SCAN relaxation of the defect in the perfect supercell, with a search for lower electronic states, in our DFT code, 6 runs (577 atoms): 381 to 2,068 s each on 32 vCPUs (AMD EPYC).", "HSE06 single point of the defect in the perfect supercell, with a search for lower electronic states, in our DFT code (577 atoms): 52 s on one H100.", "HSE06 single point of the host alone in the perfect supercell, with a search for lower electronic states, in our DFT code (576 atoms): 47 s on one H100.", "HSE06 single point of the defect in the perfect supercell, with a search for lower electronic states, in our DFT code, 2 runs (577 atoms): 48 to 49 s each on one H200.", "dielectric-dependent r²SCAN hybrid single point of the defect in the perfect supercell, with a search for lower electronic states, in our DFT code (577 atoms): 63 s on one H200.", "dielectric-dependent r²SCAN hybrid single point of the host alone in the perfect supercell, with a search for lower electronic states, in our DFT code (576 atoms): 56 s on one H200."]}